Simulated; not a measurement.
{"formula": "AuPb2", "space_group": "I4/mcm", "property": "orbital make-up of the electronic states", "method": {"name": "r²SCAN, with Löwdin's projections of the states", "program": "our DFT code", "known_error": "In our tests on 61 crystals, our DFT code and VASP agreed within 0.05 eV on a centre and 1 point on a share nine times in ten, but another choice of orbitals often changes a share by 10 to 60% of itself, and typically moves a centre by 0.1 eV, or by 0.3 for an early metal's d and 0.7 for a metal's p."}, "notes": ["Our DFT code projects the states on free atoms' orbitals, made orthogonal by Löwdin's method, and our own script averages over energy, so counts and shares are approximate.", "A shell's centre is the mean energy of the middle 80% of its filled states, over all its element's atoms, and its marks are the means around their 10% and 90% points. Its count includes its share of the bonds, so a formally empty shell has one too.", "Energies are from the Fermi level, and states are counted down to −12 eV, or −17 for Pb 6s and Pb 6p. A shell may have gaps between its marks, so its centre is a mean and needn't be a level. Weight in a distant band can pull a mark far out, and the centre too.", "Densities of states are of both spins, and are converged to about 5%, except beside narrow peaks and in dips. Those at the Fermi level are averaged over about 0.1 eV, so beside a steep edge they take in its tail.", "The rest of the states lies in shells that aren't named, such as most elements' outer s, or in no orbital, as between the atoms. Most metals' empty p shells aren't projected on, so their neighbours' counts and shares take in part of that weight.", "These states are calculated without spin–orbit coupling, which would split Au 5d and Pb 6p."], "caution": "The crystal's structure or ground state is in some doubt; see the notes after the results.", "structure": {"cell": {"a": 7.403, "c": 5.742}, "sites": [["Au", "4a", 0, 0, 0.25], ["Pb", "8h", 0.1602, 0.6602, 0]], "relaxed_in": "r²SCAN", "starting_structure": "a measured one from the Crystallography Open Database"}, "values": {"filled_shells": {"Au 5d": {"electrons_per_atom": 9.7, "centre_eV": -4.54, "lower_mark_eV": -5.8, "upper_mark_eV": -3.3}, "Pb 6s": {"electrons_per_atom": 1.8, "centre_eV": -8.17, "lower_mark_eV": -10.5, "upper_mark_eV": -2.7}, "Pb 6p": {"electrons_per_atom": 2.3, "centre_eV": -2.96, "lower_mark_eV": -8.1, "upper_mark_eV": -0.5}}, "states_at_the_fermi_level_per_eV_per_atom": 0.34, "mean_states_per_eV_per_atom_in_ranges_from_the_fermi_level": {"−1.5 to 0 eV": 0.43, "−0.3 to 0 eV": 0.36, "0 to 0.3 eV": 0.36, "0 to 1.5 eV": 0.39}, "shares_at_the_fermi_level_percent": {"Pb 6p": 75, "Pb 6s": 8, "Au 5d": 7, "the rest": 10}, "states_at_the_fermi_level_per_eV_per_atom_of_its_element": {"Au 5d": 0.073, "Pb 6s": 0.04, "Pb 6p": 0.39}}, "ground_state": {"method": "r²SCAN", "program": "our DFT code", "energy_above_hull_meV_per_atom": 0, "magnetic_order": "none"}, "notes_on_the_results": {"notes": ["Within 1.5 eV of the Fermi level the density of states, per eV and atom and averaged over about 0.1 eV, is highest (0.56) at −0.85 eV. Within 1.5 eV of the Fermi level it is lowest (0.34) at the Fermi level.", "The remaining notes are on the crystal's structure and ground state.", "Learned potentials relaxed some other structures of this formula and put them higher, and DFT didn't calculate them, so one may still be lower."]}, "run_times": {"this_property": ["Our DFT code, r²SCAN single point with density of states (6 atoms, 8×8×8 k-mesh, 15×15×15 k-mesh for the density of states): 16 s on 16 vCPUs (AMD EPYC)."]}}